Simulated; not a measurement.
{"formula": "YMg2AgAu4", "space_group": "R-3m", "property": "relaxed structure and formation energy", "method": {"name": "r²SCAN", "program": "dft", "known_error": "On alloys and other crystals with few anions or none in our tests, it missed measured formation enthalpies by 0.05 eV per atom and volumes by 1.5% on average. Its competing phases and elements may have used any of our builds. Put on one zero, their energies agreed within 0.13 meV per atom in nine of ten, but about one magnetic run in fifty ended in another state."}, "notes": ["The values with spin–orbit coupling rest on a further run, with no atom moved. All the others leave it out.", "The hull is built from a list of measured and predicted phases of these elements, in the same method. Most of those were relaxed by a learned potential and then loosely by DFT, which in a few left the potential's cell as it was.", "In our tests the cohesive energies of 22 transition metals missed by 0.4 eV per atom on average, and a compound carries its elements' errors in proportion.", "The states at the Fermi level are averaged over about 0.1 eV.", "A label such as Au1 counts that element's sites, in the structure's order.", "The formation energy is relative to hcp Y (ferromagnetic in r²SCAN, unlike the real metal; the moments lower that metal by about 40 meV per Y atom), hcp Mg, fcc Ag and fcc Au.", "Our list of phases has no other structure of this formula, so none was compared."], "structure": {"cell": {"a": 4.622, "c": 25.234}, "sites": [["Y", "3a", 0, 0, 0], ["Mg", "6c", 0, 0, 0.2382], ["Ag", "3b", 0, 0, 0.5], ["Au", "6c", 0, 0, 0.1212], ["Au", "6c", 0, 0, 0.3896]], "relaxed_in": "r²SCAN", "before_relaxation": {"source": "a calculated one from the Alexandria database", "space_group": "R-3m", "cell": {"a": 4.756, "c": 24.123}, "sites": [["Y", "3a", 0, 0, 0], ["Mg", "6c", 0, 0, 0.2424], ["Ag", "3b", 0, 0, 0.5], ["Au", "6c", 0, 0, 0.1232], ["Au", "6c", 0, 0, 0.3824]]}}, "values": {"formation_energy_eV_per_atom": -0.557, "energy_above_hull_meV_per_atom": 93, "cohesive_energy_eV_per_atom": 3.57, "band_gap_eV": 0.0, "states_at_fermi_level_per_eV_per_atom": 0.37, "unenhanced_sommerfeld_coefficient_mJ_per_K2_per_mol_of_atoms": 0.87, "density_g_per_cm3": 11.03, "volume_Å3_per_atom": 19.45, "magnetic_order": "none", "formation_energy_with_spin_orbit_eV_per_atom": -0.563, "band_gap_with_spin_orbit_eV": 0.0, "states_at_fermi_level_with_spin_orbit_per_eV_per_atom": 0.37, "dimensions_of_bonding": 3, "is_polar": false, "nearest_neighbours_Å": {"Mg–Au": 2.75, "Ag–Au": 2.79, "Y–Au": 3.02}, "neighbours": {"Y": "8 Au (6 at 3.02 and 2 at 3.06 Å)", "Mg": "7 Au (3 at 2.75, 3 at 2.84 and 1 at 2.95 Å) and 3 Ag at 3.22 Å", "Ag": "8 Au (2 at 2.79 and 6 at 2.90 Å) and 6 Mg at 3.22 Å", "Au1": "4 Mg (3 at 2.75 and 1 at 2.95 Å), 3 Ag at 2.90 Å, 1 Y at 3.06 Å and 3 Au at 3.13 Å", "Au2": "1 Ag at 2.79 Å, 3 Mg at 2.84 Å, 3 Y at 3.02 Å and 3 Au at 3.13 Å"}, "shortest_distances_of_other_pairs_Å": {"Y–Mg": 3.59}, "lowest_mixture_of_other_formulas": [{"formula": "MgAu", "space_group": "Pm-3m", "share_of_atoms": 0.5, "formation_energy_eV_per_atom": -0.61, "structure_is_from": "the Materials Project"}, {"formula": "YAu2", "space_group": "I4/mmm", "share_of_atoms": 0.375, "formation_energy_eV_per_atom": -0.919, "structure_is_from": "the Materials Project"}, {"formula": "Ag", "share_of_atoms": 0.125}], "energy_above_that_mixture_meV_per_atom": 93}, "notes_on_the_results": {"notes": ["DFT reaches this structure both by itself and after a learned potential has taken the relaxation's first steps. No distortion of lower symmetry was looked for, except any that an order of spins or orbitals brings, so the crystal may be unstable against one.", "No lower state came from starting with parallel spins."]}, "run_times": {"relaxation_and_ground_state": ["The learned potential PET-MAD, first guess at the structure, which DFT may not use (8 atoms): 10 s on 4 vCPUs (AMD EPYC).", "r²SCAN single point, 6 runs (8 atoms): from 9 s (256 k-points, light settings) to 17 s (578 k-points) on 4 vCPUs (Intel Xeon), summing to 84 s.", "r²SCAN relaxation, 2 runs (8 atoms): 17 s (108 k-points, 7 steps) and 35 s (256 k-points, 6 steps) on 4 vCPUs (Intel Xeon).", "r²SCAN single point with band energies (8 atoms, 338 k-points, bands at 154 k-points): 7 s on 16 vCPUs (AMD EPYC).", "r²SCAN single point with density of states (8 atoms, 196 k-points, 1,568-point k-mesh for the density of states): 8 s on 16 vCPUs (AMD EPYC).", "r²SCAN+SOC single point with density of states (8 atoms, 196 k-points, 1,568-point k-mesh for the density of states): 29 s on 16 vCPUs (Intel Xeon).", "Together these used 21 vCPU-minutes."]}}